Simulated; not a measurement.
{"formula": "C4H8CoO7", "space_group": "P-1", "property": "band gap", "method": {"name": "HSE06, without phonons or spin–orbit coupling", "program": "dft", "known_error": "In our tests on 44 magnetic insulators of 3d metals, HSE06 missed the measured gap, mostly an edge of absorption, by 0.7 eV on average, and was usually too wide."}, "notes": ["The least direct gap is taken within one spin.", "Excitations within a partly filled d shell can absorb light far below this gap.", "Coordinates of k are in the reciprocal axes of the conventional cell.", "The remaining notes are on the crystal's structure and ground state.", "r²SCAN+U+rVV10 can choose the wrong magnetic order, or give one to a crystal that really has none."], "caution": "The crystal's structure or ground state is in some doubt; see the notes after the results.", "values": {"band_gap_eV": 3.59, "gap_type": "indirect", "valence_top_at": "Γ", "conduction_bottom_at": "zone-boundary point k = (0.5, 0, −0.5)", "least_direct_gap_eV": 3.63, "least_direct_gap_at": "zone-boundary point k = (0.5, 0.5, −0.5)", "sizes_of_the_largest_moments_within_atomic_spheres_μB": {"Co": 2.64}}, "structure": {"cell": {"a": 6.704, "b": 7.544, "c": 7.995, "alpha": 102.55, "beta": 111.5, "gamma": 91.69}, "sites": [["Co", "1a", 0, 0, 0], ["Co", "1e", 0.5, 0.5, 0], ["H", "2i", 0.0164, 0.4145, 0.2456], ["H", "2i", 0.2763, 0.8305, 0.828], ["H", "2i", 0.2579, 0.2238, 0.33], ["H", "2i", 0.2816, 0.7769, 0.5027], ["H", "2i", 0.3122, 0.0413, 0.8519], ["H", "2i", 0.2952, 0.2592, 0.1572], ["H", "2i", 0.3654, 0.7919, 0.1674], ["H", "2i", 0.41, 0.2599, 0.7103], ["C", "2i", 0.013, 0.3381, 0.8559], ["C", "2i", 0.0808, 0.5574, 0.2855], ["C", "2i", 0.2242, 0.6318, 0.4565], ["C", "2i", 0.2995, 0.5203, 0.595], ["O", "2i", 0.0989, 0.8004, 0.1461], ["O", "2i", 0.2011, 0.3952, 0.9767], ["O", "2i", 0.2116, 0.9434, 0.8491], ["O", "2i", 0.2593, 0.1621, 0.2082], ["O", "2i", 0.2897, 0.3496, 0.5402], ["O", "2i", 0.3686, 0.6056, 0.7652], ["O", "2i", 0.4926, 0.2359, 0.8339]], "relaxed_in": "r²SCAN+U+rVV10 (U = 2.3 eV on Co)", "starting_structure": "a measured one from the Crystallography Open Database"}, "ground_state": {"method": "r²SCAN+U+rVV10", "program": "dft", "energy_above_hull_meV_per_atom": 110, "band_gap_eV": 2.7, "magnetic_order": "ferromagnetic", "kind_of_order_is_decided_in_this_method": false}, "notes_on_the_results": {"notes": ["Both edges belong to the minority spin.", "The remaining notes are on the crystal's structure and ground state.", "The magnetic order is undecided, since the lowest states are too close to rank with confidence."]}, "run_times": {"this_property": ["HSE06 single point with band energies (40 atoms, 3×3×3 k-mesh, bands at 8 k-points, spin-polarised): 1.7 min on 16 vCPUs (AMD EPYC)."]}}